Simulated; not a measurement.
{"material": "amorphous Al₁O₁.₀₉N₀.₂₇ on monolayer MoSe₂", "family": "amorphous insulators on monolayer channels", "design": {"channel": "MoSe2", "host": "Al", "guest": null, "share": 0.3, "nitrogen": 0.2}, "what": "one periodic stack of amorphous Al₁O₁.₀₉N₀.₂₇ and monolayer MoSe₂, with two interfaces", "formula": "Al64Mo12H8N18O73Se24", "method": "A stack is periodic, with one perfect trigonal prismatic sheet of 12 formula units between the two faces of a film of the insulator. The film was melted and quenched alone by the learned potential PET-MAD, with every mass set to 25 u, and four hydrogens on each face, which extra anions balance (two H₂O in an oxide). Restraints kept it within 21 Å, the anions apart, and each hydrogen on an anion near its face. That potential, with D3's dispersion, laid the sheet on the film and set the stack's height. Then r²SCAN+rVV10 relaxed its atoms for up to about eight steps at Γ, and r²SCAN at one other k-point lined up the sheet and the film's middle by the potentials at their atoms. The insulator's edges are medians over 6 cells of the glass alone, which PET-MAD quenched and r²SCAN relaxed. They are from PBE0 with 1/ε∞ of exact exchange, in one snapshot of PET-MAD's zero-point and 300 K vibrations. The sheet is cut from the 2H crystal, as r²SCAN+rVV10 relaxes that. Its edges are the free sheet's in HSE06, each moved as spin–orbit coupling moves r²SCAN's. The code is our DFT code, but for the crystal, the spin–orbit shifts and the glass's ε∞, which are VASP's.", "check_against_measurements": {"summary": "This method failed its check, against 20 barriers for holes by photoemission on MoS₂ and WS₂ of one or more layers. A change of insulator was 1.31 eV off (root mean square), where 0.5 was allowed and predicting no change gives 1.28. The values were 1.0 eV off, and the worst, one each of TiO₂ and ZnO, 2.5 eV. Three changes of channel on silica were 0.95 eV off, against 0.57. Six conduction edges by internal photoemission were from 0.4 eV too low to 1.4 eV too high. These figures are from before hydrogen was tethered to the anions in the melt. The channel's gap, which the barrier for electrons subtracts, is unchecked, as are the density, the permittivity and the bonds.", "properties": {}}, "caveats": ["The barriers rest on the dipoles of the film's faces, which the potential and the assumed amount of hydrogen set, and the standard errors leave that out. The potential feels no long-range field, and nothing keeps a film unpolarised. So a stack's barriers are for the film's middle, between faces whose own can differ by 2 eV. An insulator that is grown on a sheet may meet it quite differently, and its screening of the sheet's gap isn't included.", "A stack has a gap if r²SCAN gives it over 0.3 eV at its one k-point. The others are averaged in, and the mean is unsound if they are the majority.", "By our own rule, a cell is partly crystallised if its cations' strongest Bragg peak is over half a perfect crystal's. Glassy ones have 0.15 to 0.4 of it, and some lie between.", "The hybrid's gaps of these glasses can miss those of real films by about 2 eV either way. Silica's is 9.9 eV against a measured 8.9 (Afanas'ev and Stesmans, 2000).", "The quick quench leaves defects in some films, such as molecules of water, or silicon with under four anions."], "this_stack": {"electron_barrier_ev": 1.849, "hole_barrier_ev": 2.275, "r2scan_gap_at_one_k_point_ev": 1.312}, "mean_of_all_stacks": {"electron_barrier_ev": 1.504, "hole_barrier_ev": 2.623, "percent_with_a_gap": 100.0}, "partly_crystallised": false, "strongest_bragg_peak_of_the_cations": 0.164, "closest_pair_across_without_hydrogen": {"atoms": "Se–O", "angstrom": 3.0}, "hydrogens_on_no_anion": 0, "oxygens_with_two_or_more_hydrogens": 0, "quench_ps": 13.8, "structure_from_learned_potential": {"lattice_angstrom": [[11.46, 0.0, 0.0], [-5.73, 9.924, 0.0], [0.0, 0.0, 26.753]], "sites_fractional": [["Mo", 0.1734, 0.6796, 0.0551], ["Se", 0.8417, 0.3464, 0.9946], ["Se", 0.8386, 0.3462, 0.1183], ["Mo", 0.3395, 0.0134, 0.0548], ["Se", 0.0063, 0.6801, 0.9937], ["Se", 0.0076, 0.6797, 0.1176], ["Mo", 0.1744, 0.1795, 0.0572], ["Se", 0.8409, 0.8479, 0.9941], ["Se", 0.8397, 0.8452, 0.1181], ["Mo", 0.3395, 0.5125, 0.0555], ["Se", 0.0084, 0.183, 0.9975], ["Se", 0.0067, 0.1798, 0.1191], ["Mo", 0.5067, 0.8463, 0.0548], ["Se", 0.1725, 0.5117, 0.9938], ["Se", 0.176, 0.5162, 0.1183], ["Mo", 0.5072, 0.3461, 0.0555], ["Se", 0.172, 0.0136, 0.9939], ["Se", 0.1741, 0.0117, 0.1181], ["Mo", 0.6742, 0.6797, 0.0553], ["Se", 0.3393, 0.3446, 0.994], ["Se", 0.3419, 0.3477, 0.118], ["Mo", 0.8399, 0.0128, 0.0569], ["Se", 0.5065, 0.6787, 0.9933], ["Se", 0.5075, 0.6793, 0.1161], ["Mo", 0.6739, 0.1791, 0.0559], ["Se", 0.3399, 0.8466, 0.9927], ["Se", 0.3398, 0.8477, 0.1155], ["Mo", 0.8408, 0.5132, 0.0559], ["Se", 0.5081, 0.1799, 0.9934], ["Se", 0.5062, 0.1787, 0.1171], ["Mo", 0.0071, 0.8466, 0.056], ["Se", 0.6745, 0.5127, 0.9937], ["Se", 0.6735, 0.513, 0.1174], ["Mo", 0.0081, 0.349, 0.0576], ["Se", 0.6755, 0.0136, 0.9938], ["Se", 0.6713, 0.0114, 0.1179], ["Al", 0.794, 0.5164, 0.4744], ["O", 0.7041, 0.4621, 0.3231], ["O", 0.629, 0.6641, 0.8206], ["Al", 0.6941, 0.8525, 0.5066], ["Al", 0.8258, 0.4569, 0.3639], ["O", 0.9549, 0.1457, 0.6255], ["N", 0.1922, 0.1367, 0.3674], ["O", 0.6545, 0.9114, 0.3868], ["Al", 0.0036, 0.0551, 0.4996], ["O", 0.3349, 0.1451, 0.5681], ["O", 0.9232, 0.0063, 0.7196], ["O", 0.1595, 0.6348, 0.3658], ["O", 0.1295, 0.9885, 0.7737], ["O", 0.5365, 0.391, 0.8768], ["N", 0.9369, 0.5989, 0.6018], ["O", 0.3909, 0.091, 0.6653], ["Al", 0.4095, 0.5892, 0.4449], ["Al", 0.0852, 0.2186, 0.8578], ["O", 0.8035, 0.1638, 0.426], ["Al", 0.0676, 0.8118, 0.762], ["O", 0.6096, 0.9443, 0.4881], ["O", 0.0618, 0.7541, 0.6993], ["Al", 0.5251, 0.2941, 0.7685], ["Al", 0.0764, 0.1847, 0.3358], ["Al", 0.5555, 0.0195, 0.5346], ["O", 0.9598, 0.0926, 0.8961], ["O", 0.1252, 0.8685, 0.4102], ["O", 0.2918, 0.948, 0.8453], ["N", 0.7036, 0.8587, 0.645], ["O", 0.8843, 0.458, 0.5105], ["O", 0.0968, 0.7179, 0.5049], ["Al", 0.2851, 0.164, 0.3087], ["O", 0.7723, 0.1447, 0.7809], ["N", 0.4235, 0.6444, 0.3292], ["O", 0.6923, 0.0712, 0.5809], ["O", 0.4305, 0.1409, 0.3103], ["Al", 0.5913, 0.9201, 0.6186], ["Al", 0.0782, 0.4434, 0.371], ["Al", 0.148, 0.0393, 0.4254], ["N", 0.6242, 0.3163, 0.6076], ["N", 0.2632, 0.6707, 0.6662], ["O", 0.6744, 0.4565, 0.7814], ["O", 0.8867, 0.7697, 0.2699], ["O", 0.4737, 0.0232, 0.409], ["Al", 0.082, 0.1086, 0.7502], ["O", 0.7877, 0.4038, 0.4264], ["O", 0.7561, 0.7261, 0.3617], ["O", 0.2719, 0.5136, 0.4944], ["Al", 0.6801, 0.399, 0.8511], ["O", 0.1899, 0.8635, 0.6131], ["O", 0.6599, 0.149, 0.3299], ["O", 0.8546, 0.4894, 0.8567], ["Al", 0.3359, 0.7178, 0.3628], ["Al", 0.1546, 0.6658, 0.7151], ["Al", 0.6161, 0.5386, 0.6847], ["O", 0.1969, 0.6211, 0.5667], ["Al", 0.2573, 0.0401, 0.6192], ["N", 0.0089, 0.1727, 0.794], ["O", 0.4505, 0.9801, 0.7676], ["O", 0.5083, 0.6797, 0.5], ["Al", 0.3475, 0.5767, 0.6432], ["Al", 0.9379, 0.2914, 0.7926], ["O", 0.5311, 0.9397, 0.6743], ["Al", 0.8955, 0.9735, 0.6546], ["O", 0.3943, 0.7417, 0.4248], ["Al", 0.4709, 0.1578, 0.446], ["Al", 0.3608, 0.6562, 0.5398], ["O", 0.4469, 0.7895, 0.8308], ["N", 0.5496, 0.1625, 0.5063], ["O", 0.6457, 0.829, 0.2926], ["Al", 0.7301, 0.6898, 0.4321], ["Al", 0.8322, 0.0158, 0.4119], ["Al", 0.0416, 0.7967, 0.4681], ["O", 0.9115, 0.6952, 0.7899], ["Al", 0.3463, 0.396, 0.6985], ["N", 0.4429, 0.8525, 0.5723], ["Al", 0.0437, 0.9046, 0.2786], ["O", 0.194, 0.2456, 0.7136], ["O", 0.0022, 0.0847, 0.4355], ["Al", 0.2508, 0.0624, 0.8251], ["O", 0.5641, 0.6439, 0.4126], ["Al", 0.7651, 0.4849, 0.6184], ["O", 0.9323, 0.6291, 0.3498], ["Al", 0.5542, 0.5667, 0.5363], ["Al", 0.1282, 0.2224, 0.6471], ["Al", 0.1175, 0.3601, 0.4908], ["Al", 0.808, 0.1906, 0.3585], ["Al", 0.7477, 0.7494, 0.6092], ["Al", 0.0999, 0.7574, 0.3591], ["N", 0.6066, 0.2202, 0.7254], ["N", 0.1589, 0.7174, 0.7832], ["Al", 0.0173, 0.7574, 0.6346], ["Al", 0.4724, 0.0266, 0.7041], ["O", 0.4825, 0.3579, 0.7032], ["Al", 0.9693, 0.5737, 0.807], ["O", 0.072, 0.9527, 0.491], ["O", 0.7172, 0.6844, 0.7214], ["Al", 0.3717, 0.3133, 0.8582], ["N", 0.4686, 0.5815, 0.6928], ["Al", 0.2769, 0.7678, 0.6076], ["O", 0.4566, 0.3795, 0.5359], ["O", 0.7052, 0.7379, 0.548], ["N", 0.4209, 0.7926, 0.2209], ["Al", 0.5412, 0.2583, 0.6654], ["O", 0.2621, 0.3833, 0.8579], ["Al", 0.7738, 0.3943, 0.7336], ["Al", 0.3012, 0.2305, 0.5178], ["O", 0.8801, 0.678, 0.4456], ["O", 0.1507, 0.8656, 0.3084], ["O", 0.6657, 0.5749, 0.6202], ["O", 0.1429, 0.2256, 0.5179], ["O", 0.6609, 0.5496, 0.4849], ["O", 0.3349, 0.432, 0.4097], ["N", 0.3126, 0.1685, 0.4566], ["O", 0.3695, 0.2306, 0.7976], ["Al", 0.608, 0.7456, 0.3571], ["O", 0.7634, 0.9397, 0.8369], ["O", 0.897, 0.099, 0.3484], ["Al", 0.0278, 0.5893, 0.5471], ["O", 0.6025, 0.2351, 0.8237], ["O", 0.9464, 0.2743, 0.521], ["N", 0.1483, 0.3668, 0.3328], ["Al", 0.5371, 0.3228, 0.3315], ["N", 0.1159, 0.0896, 0.2729], ["O", 0.7845, 0.8601, 0.4523], ["Al", 0.5344, 0.912, 0.4284], ["Al", 0.5995, 0.7981, 0.8185], ["O", 0.212, 0.1563, 0.868], ["O", 0.4158, 0.8691, 0.3252], ["O", 0.432, 0.5962, 0.5856], ["Al", 0.6118, 0.1219, 0.7838], ["Al", 0.8726, 0.3234, 0.4642], ["Al", 0.8104, 0.6536, 0.3173], ["O", 0.0439, 0.3968, 0.4374], ["O", 0.2521, 0.3918, 0.6419], ["N", 0.9351, 0.4358, 0.7605], ["O", 0.6577, 0.8738, 0.7564], ["Al", 0.335, 0.8431, 0.8123], ["O", 0.7461, 0.4806, 0.6863], ["O", 0.1341, 0.0757, 0.6392], ["O", 0.9179, 0.8373, 0.6301], ["Al", 0.5179, 0.2587, 0.554], ["O", 0.857, 0.004, 0.5348], ["Al", 0.491, 0.0438, 0.3405], ["Al", 0.8662, 0.1436, 0.5674], ["O", 0.908, 0.3688, 0.3487], ["O", 0.0055, 0.3378, 0.8554], ["Al", 0.4737, 0.7822, 0.2817], ["Al", 0.8226, 0.0188, 0.7757], ["Al", 0.332, 0.4573, 0.3375], ["O", 0.514, 0.2851, 0.397], ["Al", 0.7354, 0.6404, 0.783], ["Al", 0.6163, 0.7651, 0.7049], ["N", 0.3991, 0.3498, 0.319], ["Al", 0.3474, 0.2835, 0.4], ["H", 0.7255, 0.9158, 0.2888], ["H", 0.108, 0.1256, 0.239], ["H", 0.4394, 0.7502, 0.1912], ["H", 0.3322, 0.7896, 0.2161], ["H", 0.8253, 0.9864, 0.8655], ["H", 0.9908, 0.0439, 0.9161], ["H", 0.2824, 0.4755, 0.8581], ["H", 0.9716, 0.3747, 0.8801]]}, "structure_after_r2scan": {"lattice_angstrom": [[11.46, 0.0, 0.0], [-5.73, 9.924, 0.0], [0.0, 0.0, 26.753]], "sites_fractional": [["Mo", 0.2451, 0.7372, 0.0517], ["Se", 0.912, 0.4032, 0.9901], ["Se", 0.9104, 0.4031, 0.1143], ["Mo", 0.4116, 0.0705, 0.0514], ["Se", 0.0779, 0.7369, 0.9898], ["Se", 0.0784, 0.736, 0.1143], ["Mo", 0.2451, 0.2367, 0.053], ["Se", 0.9117, 0.902, 0.9914], ["Se", 0.9111, 0.9024, 0.1146], ["Mo", 0.4111, 0.5699, 0.0519], ["Se", 0.0798, 0.2386, 0.9915], ["Se", 0.078, 0.2369, 0.115], ["Mo", 0.5779, 0.9034, 0.0518], ["Se", 0.2442, 0.5696, 0.9898], ["Se", 0.245, 0.5709, 0.1141], ["Mo", 0.5784, 0.4035, 0.0516], ["Se", 0.2441, 0.0702, 0.9902], ["Se", 0.246, 0.0696, 0.1146], ["Mo", 0.744, 0.735, 0.0522], ["Se", 0.41, 0.4023, 0.9902], ["Se", 0.4127, 0.4042, 0.1143], ["Mo", 0.9115, 0.0702, 0.0526], ["Se", 0.578, 0.7363, 0.9897], ["Se", 0.5783, 0.7367, 0.1138], ["Mo", 0.7446, 0.2361, 0.052], ["Se", 0.4117, 0.9036, 0.9892], ["Se", 0.4118, 0.9052, 0.1133], ["Mo", 0.911, 0.5699, 0.052], ["Se", 0.579, 0.2371, 0.9893], ["Se", 0.5779, 0.2366, 0.1138], ["Mo", 0.0789, 0.903, 0.0527], ["Se", 0.7447, 0.5697, 0.9894], ["Se", 0.7443, 0.569, 0.1143], ["Mo", 0.0784, 0.4041, 0.0527], ["Se", 0.7456, 0.0698, 0.99], ["Se", 0.7438, 0.0695, 0.1144], ["Al", 0.7801, 0.5043, 0.475], ["O", 0.6892, 0.4488, 0.3233], ["O", 0.6105, 0.6504, 0.8219], ["Al", 0.6784, 0.8396, 0.5074], ["Al", 0.8103, 0.4424, 0.3642], ["O", 0.9375, 0.1328, 0.6269], ["N", 0.1768, 0.1229, 0.3677], ["O", 0.6408, 0.8991, 0.3871], ["Al", 0.9886, 0.0422, 0.5005], ["O", 0.3221, 0.1336, 0.5682], ["O", 0.9046, 0.9942, 0.7213], ["O", 0.1459, 0.6223, 0.366], ["O", 0.1103, 0.9763, 0.7756], ["O", 0.5173, 0.3784, 0.8779], ["N", 0.923, 0.5887, 0.6038], ["O", 0.3753, 0.0809, 0.6662], ["Al", 0.3953, 0.5768, 0.4448], ["Al", 0.066, 0.2084, 0.86], ["O", 0.7882, 0.1515, 0.4264], ["Al", 0.0507, 0.8001, 0.7634], ["O", 0.5948, 0.9316, 0.4883], ["O", 0.0501, 0.7482, 0.7003], ["Al", 0.5061, 0.2804, 0.7701], ["Al", 0.0619, 0.1722, 0.3359], ["Al", 0.5402, 0.0067, 0.5347], ["O", 0.9401, 0.085, 0.8988], ["O", 0.1113, 0.8555, 0.411], ["O", 0.2728, 0.9356, 0.8467], ["N", 0.6853, 0.8448, 0.6464], ["O", 0.8704, 0.4465, 0.5115], ["O", 0.0834, 0.7073, 0.5067], ["Al", 0.2699, 0.1499, 0.3089], ["O", 0.7528, 0.1299, 0.7827], ["N", 0.4105, 0.6317, 0.3292], ["O", 0.677, 0.058, 0.5813], ["O", 0.4151, 0.1271, 0.3098], ["Al", 0.5749, 0.9087, 0.6195], ["Al", 0.0637, 0.431, 0.3713], ["Al", 0.1342, 0.0276, 0.4261], ["N", 0.6107, 0.3043, 0.6085], ["N", 0.2501, 0.6621, 0.6665], ["O", 0.6557, 0.4431, 0.7828], ["O", 0.8711, 0.7553, 0.2703], ["O", 0.4587, 0.0099, 0.4085], ["Al", 0.0637, 0.0975, 0.7519], ["O", 0.7742, 0.392, 0.4271], ["O", 0.7443, 0.7149, 0.3626], ["O", 0.2571, 0.5003, 0.4946], ["Al", 0.6611, 0.3862, 0.8526], ["O", 0.1754, 0.8535, 0.6134], ["O", 0.6455, 0.1385, 0.3302], ["O", 0.8353, 0.4794, 0.8587], ["Al", 0.3224, 0.7057, 0.362], ["Al", 0.1442, 0.661, 0.7155], ["Al", 0.5992, 0.5251, 0.6863], ["O", 0.1813, 0.6073, 0.5677], ["Al", 0.2438, 0.0303, 0.6194], ["N", 0.9901, 0.1597, 0.7962], ["O", 0.4311, 0.9674, 0.7686], ["O", 0.4929, 0.6673, 0.5003], ["Al", 0.332, 0.5648, 0.6437], ["Al", 0.9178, 0.2768, 0.7951], ["O", 0.5197, 0.9349, 0.6751], ["Al", 0.8752, 0.9609, 0.6562], ["O", 0.3812, 0.7299, 0.4241], ["Al", 0.4568, 0.1456, 0.446], ["Al", 0.3448, 0.6422, 0.5401], ["O", 0.4299, 0.7795, 0.8329], ["N", 0.5367, 0.151, 0.5065], ["O", 0.6324, 0.8133, 0.2925], ["Al", 0.717, 0.6786, 0.4328], ["Al", 0.818, 0.0042, 0.4127], ["Al", 0.0289, 0.7853, 0.469], ["O", 0.8944, 0.6826, 0.791], ["Al", 0.3286, 0.3841, 0.6998], ["N", 0.4279, 0.8399, 0.5726], ["Al", 0.0272, 0.8912, 0.28], ["O", 0.1759, 0.2336, 0.7149], ["O", 0.9876, 0.0734, 0.4365], ["Al", 0.2312, 0.05, 0.827], ["O", 0.5508, 0.6314, 0.4131], ["Al", 0.7506, 0.4736, 0.6202], ["O", 0.9173, 0.6152, 0.351], ["Al", 0.5384, 0.5539, 0.5362], ["Al", 0.1116, 0.2103, 0.648], ["Al", 0.1026, 0.3468, 0.4908], ["Al", 0.7932, 0.1776, 0.3588], ["Al", 0.7316, 0.7367, 0.6103], ["Al", 0.0849, 0.7438, 0.3599], ["N", 0.5878, 0.207, 0.7271], ["N", 0.1415, 0.7048, 0.784], ["Al", 0.0031, 0.7492, 0.6354], ["Al", 0.4554, 0.016, 0.7051], ["O", 0.4644, 0.345, 0.7045], ["Al", 0.9516, 0.5601, 0.8087], ["O", 0.0581, 0.9407, 0.4917], ["O", 0.7004, 0.6707, 0.723], ["Al", 0.3524, 0.3022, 0.8595], ["N", 0.4514, 0.5684, 0.6943], ["Al", 0.2617, 0.7571, 0.6072], ["O", 0.4427, 0.3681, 0.5368], ["O", 0.6887, 0.725, 0.5491], ["N", 0.4126, 0.772, 0.2186], ["Al", 0.5266, 0.2481, 0.6665], ["O", 0.2433, 0.3724, 0.8594], ["Al", 0.7548, 0.3805, 0.7362], ["Al", 0.2876, 0.2192, 0.5179], ["O", 0.8667, 0.6668, 0.447], ["O", 0.1345, 0.8515, 0.3091], ["O", 0.6514, 0.5634, 0.6224], ["O", 0.1286, 0.2134, 0.5188], ["O", 0.647, 0.5378, 0.4856], ["O", 0.3206, 0.4198, 0.4096], ["N", 0.2992, 0.157, 0.4568], ["O", 0.3508, 0.2187, 0.7992], ["Al", 0.5951, 0.7334, 0.3576], ["O", 0.7451, 0.9261, 0.8391], ["O", 0.8827, 0.0866, 0.3491], ["Al", 0.0123, 0.5773, 0.5485], ["O", 0.5844, 0.2224, 0.825], ["O", 0.9315, 0.2612, 0.5213], ["N", 0.1336, 0.3545, 0.3326], ["Al", 0.5225, 0.3083, 0.3312], ["N", 0.1006, 0.0765, 0.2735], ["O", 0.77, 0.8483, 0.4533], ["Al", 0.5207, 0.9005, 0.4284], ["Al", 0.5813, 0.785, 0.8203], ["O", 0.1931, 0.1452, 0.8697], ["O", 0.4034, 0.8563, 0.3236], ["O", 0.416, 0.5827, 0.5862], ["Al", 0.5928, 0.1084, 0.7854], ["Al", 0.8572, 0.3103, 0.4648], ["Al", 0.796, 0.6397, 0.318], ["O", 0.0287, 0.3841, 0.4378], ["O", 0.235, 0.3802, 0.6435], ["N", 0.9138, 0.4197, 0.7638], ["O", 0.6397, 0.8592, 0.7581], ["Al", 0.3165, 0.8309, 0.8138], ["O", 0.7275, 0.4648, 0.6881], ["O", 0.122, 0.067, 0.6396], ["O", 0.9017, 0.8275, 0.6317], ["Al", 0.505, 0.2471, 0.5544], ["O", 0.8423, 0.9912, 0.536], ["Al", 0.4763, 0.0307, 0.34], ["Al", 0.8506, 0.131, 0.5678], ["O", 0.8936, 0.3557, 0.3492], ["O", 0.9852, 0.3245, 0.858], ["Al", 0.4611, 0.7674, 0.281], ["Al", 0.8044, 0.005, 0.7778], ["Al", 0.3169, 0.4441, 0.3372], ["O", 0.4998, 0.2715, 0.3967], ["Al", 0.7183, 0.6278, 0.7847], ["Al", 0.5993, 0.7511, 0.7064], ["N", 0.3838, 0.3356, 0.3199], ["Al", 0.3336, 0.2707, 0.3996], ["H", 0.7148, 0.8963, 0.2864], ["H", 0.0929, 0.1101, 0.239], ["H", 0.4256, 0.7196, 0.191], ["H", 0.3273, 0.7748, 0.212], ["H", 0.8042, 0.9756, 0.868], ["H", 0.968, 0.029, 0.9158], ["H", 0.2634, 0.4646, 0.8592], ["H", 0.9505, 0.3592, 0.8833]]}, "definitions": "The barrier for holes is the channel's valence edge less the insulator's, and that for electrons is the insulator's conduction edge less the channel's. By our own rule, the glass's valence edge passes over one filled level for every 20 anions, which in oxides usually puts it 0.2 to 0.7 eV under the highest, and with nitrogen can put it further. Its conduction edge passes over up to as many empty levels that are spread over fewer than ten atoms.", "run_times": ["r²SCAN and HSE06 on the channel in our DFT code, 2 runs (3 to 12 atoms): 10 to 58 s each on 16 vCPUs (AMD EPYC).", "melt, quench and vibrations of the glass with PET-MAD, 6 runs (130 atoms): 1,934 to 3,005 s each on 4 vCPUs (AMD EPYC).", "r²SCAN relaxation of the glass in our DFT code, 6 runs (130 atoms): 76 to 394 s each on 16 vCPUs (AMD EPYC, Intel Xeon).", "levels of the glass in our DFT code, once with HSE06 and twice with dielectric-dependent PBE0, 6 runs (130 atoms): 138 to 437 s each on 16 vCPUs (AMD EPYC, Intel Xeon).", "melt and quench of the film with PET-MAD, 16 runs (163 atoms): 1,079 to 4,240 s each on 4 vCPUs (AMD EPYC, Intel Xeon).", "relaxation of the sheet on the film with PET-MAD and D3, 16 runs (199 atoms): 405 to 854 s each on 4 vCPUs (AMD EPYC, Intel Xeon).", "r²SCAN+rVV10 relaxation of the stack in our DFT code, 16 runs (199 atoms): 70 to 123 s each on 16 vCPUs (AMD EPYC)."]}